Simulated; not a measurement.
{"formula": "CaB2TeO6", "space_group": "R-3", "property": "orbital make-up of the electronic states", "method": {"name": "r²SCAN, with Löwdin's projections of the states", "program": "our DFT code", "known_error": "In our tests on 61 crystals, our DFT code and VASP agreed within 0.05 eV on a centre and 1 point on a share nine times in ten, but another choice of orbitals often changes a share by 10 to 60% of itself, and typically moves a centre by 0.1 eV, or by 0.3 for an early metal's d and 0.7 for a metal's p."}, "notes": ["Our DFT code projects the states on free atoms' orbitals, made orthogonal by Löwdin's method, and our own script averages over energy, so counts and shares are approximate.", "A shell's centre is the mean energy of the middle 80% of its filled states, over all its element's atoms, and its marks are the means around their 10% and 90% points. Its count includes its share of the bonds, so a formally empty shell has one too.", "What a shell has below the lowest energy that is counted, as in the 2s bands of N, O and F, is left out, so its count can be short.", "Energies are from the valence-band top, and states are counted down to −12 eV, or −17 for Te 5s. A shell may have gaps between its marks, so its centre is a mean and needn't be a level. Weight in a distant band can pull a mark far out, and the centre too.", "The shares of the highest filled and the lowest empty state are means over any states that are degenerate with them. Those within 0.3 eV can differ, since a flatter band nearby can outweigh that state.", "The rest of the states lies in shells that aren't named, such as most elements' outer s, or in no orbital, as between the atoms. Most metals' empty p shells aren't projected on, so their neighbours' counts and shares take in part of that weight.", "The empty d shell of Ca is projected on for the shares, and not for the counts.", "The d shell of Ca is wide enough to take in part of the neighbours' states, so its weight in the filled states can be too high.", "These states are calculated without spin–orbit coupling, which would split Te 5p.", "The remaining notes are on the crystal's structure and ground state.", "The gap in r²SCAN is typically 20 to 30% too narrow, by our tests.", "With spin–orbit coupling a gap in r²SCAN is usually too narrow, so it needn't be nearer the real one than the gap without."], "values": {"filled_shells": {"B 2p": {"electrons_per_atom": 1.0, "centre_eV": -5.44, "lower_mark_eV": -7.1, "upper_mark_eV": -3.3}, "Te 5s": {"electrons_per_atom": 1.8, "centre_eV": -8.85, "lower_mark_eV": -11.9, "upper_mark_eV": -0.1}, "Te 5p": {"electrons_per_atom": 1.7, "centre_eV": -6.3, "lower_mark_eV": -7.9, "upper_mark_eV": -3.3}, "O 2p": {"electrons_per_atom": 5.0, "centre_eV": -3.93, "lower_mark_eV": -7.2, "upper_mark_eV": -1.6}}, "shares_within_0.3_eV_of_the_valence_band_top_percent": {"O 2p": 71, "Te 5s": 21, "B 2p": 2, "Ca 3d": 2, "the rest": 5}, "shares_within_0.3_eV_of_the_conduction_band_bottom_percent": {"Te 5p": 56, "O 2p": 15, "B 2p": 9, "Ca 3d": 7, "the rest": 12}, "shares_of_the_highest_filled_state_percent": {"O 2p": 74, "Te 5s": 20, "B 2p": 2, "the rest": 4}, "shares_of_the_lowest_empty_state_percent": {"Te 5p": 55, "O 2p": 12, "B 2p": 11, "Ca 3d": 10, "the rest": 13}}, "structure": {"cell": {"a": 4.964, "c": 16.584}, "sites": [["Ca", "3a", 0, 0, 0], ["B", "6c", 0, 0, 0.2437], ["Te", "3b", 0, 0, 0.5], ["O", "18f", 0.0145, 0.2846, 0.2452]], "relaxed_in": "r²SCAN", "starting_structure": "a calculated one from the Open Quantum Materials Database"}, "ground_state": {"method": "r²SCAN", "program": "our DFT code", "energy_above_hull_meV_per_atom": 116, "magnetic_order": "none"}, "run_times": {"this_property": ["Our DFT code, r²SCAN single point with density of states, 2 runs (10 atoms, 6×6×6 k-mesh, 13×13×13 k-mesh for the density of states): 7 to 9 s each on 16 vCPUs (AMD EPYC).", "Of these, the runs added for the analysis of the shells (methods run: r²SCAN) used 2.4 vCPU-minutes.", "Of these, the runs added for the analysis of the band edges (methods run: r²SCAN) used 1.9 vCPU-minutes.", "A calculation may also rest on runs that weren't added for it."]}}